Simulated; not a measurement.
{"material": "amorphous Si₅₅N₂₂H₁₇O₆ at 2.617 g/cm³", "family": "covalent amorphous films", "design": {"base": "Si", "second": "O", "second_percent": 6, "third": "H", "third_percent": 17, "fourth": "N", "fourth_percent": 22, "packing": 105}, "nominal_atomic_percent": {"H": 17.0, "N": 22.0, "O": 6.0, "Si": 55.0}, "method": "One cell of this glass, which learned potentials quenched from the melt and DFT then relaxed. One cell's values scatter about the glass's. Springs hindered gas molecules from forming while it was hot, and where there is Si they also hinder any O from bonding to C or H. The density is an input. So fast a quench leaves far more dangling bonds than a real film has, and the composition may really crystallise or unmix. VASP then calculated the cells in r²SCAN+rVV10 at one k-point, without spin. A learned potential proposes how the ions follow a strain or a field, and directions in which it slides are pinned. That can leave one cell's modulus a fifth too high. The moduli are Voigt's averages, an upper bound. Neighbours are counted within 0.4 Å of the sum of their covalent radii but not across four-membered rings, and their means are over the atoms other than hydrogen. The mean bond length averages each kind of bond's median, and leaves out bonds to hydrogen. The formation energy is from the elements' crystals and molecules, with no correction. The electrons' responses are plain r²SCAN's. The spectrum is of independent electrons on a finer mesh, with the empty bands raised by HSE06's shift. The index is at 633 nm, from ε∞ in a finite field, with that spectrum's dispersion.", "check_against_measurements": {"summary": "Against measurements on deposited films, at their measured densities, this method's mean error, and its root-mean-square error in a change, were: Young's modulus 15% high and 31% (9 cases, and 4 with no value); index 31% high and 76% (10 cases, and 7 with no value); dielectric constant κ 4% low and 23% (13 cases, and 1 with no value). Over amorphous materials of all sorts, they were 1% high and 2% for 50 bond lengths, and 1% high and 13% for 53 coordination numbers. The index did no better than predicting no change. No formation energy or thermal conductivity was compared.", "properties": {"Young's modulus": {"bar": "missed, with an error in a change of 31%, against a bar of 22% and 143% for predicting no change", "least_change_taken_as_resolved": "37%"}, "dielectric constant κ": {"bar": "missed, with an error in a change of 23%, against a bar of 15% and 40% for predicting no change", "least_change_taken_as_resolved": "27%"}, "mean bond length": {"bar": "missed, with an error in a change of 2.7% among films, against a bar of 2% and 22% for predicting no change", "least_change_taken_as_resolved": "4%"}, "mean coordination number": {"bar": "missed, with an error in a change of 13% (15% among films), against a bar of 10% and 69% for predicting no change", "least_change_taken_as_resolved": "17%"}}, "failed": {"refractive index": "an error in a change of 76%, against a bar of 3.5% and 18% for predicting no change"}}, "atoms_in_the_cell": {"H": 20, "N": 26, "O": 7, "Si": 64}, "density_g_per_cm3": 2.617, "youngs_modulus_gpa": 153.623, "mean_coordination": 3.619, "mean_bond_length_angstrom": 1.993, "formation_energy_ev_per_atom": -0.544, "pressure_gpa": 5.628, "bulk_modulus_gpa": 112.537, "shear_modulus_gpa": 60.363, "hse06_gap_between_levels_at_gamma_ev": 1.034, "failures": ["It gave no response to a field. Its ε∞ was very uneven or far too large, as a level in the gap can make it, and is left out."], "structure_from_the_learned_potential": {"cubic_cell_side_angstrom": 11.333, "positions_angstrom": {"H": [[3.415, 10.845, 6.05], [4.972, 0.74, 6.722], [7.872, 6.298, 10.503], [10.195, 11.257, 9.31], [9.076, 4.515, 5.963], [6.598, 6.548, 1.912], [4.789, 4.356, 1.872], [2.931, 7.948, 3.893], [0.097, 4.527, 5.244], [2.645, 3.326, 10.953], [1.028, 11.02, 10.264], [3.704, 8.943, 5.83], [6.638, 10.627, 0.437], [2.814, 4.726, 0.913], [4.321, 10.057, 7.675], [1.429, 9.677, 0.578], [1.423, 5.3, 10.286], [0.867, 9.71, 6.806], [7.131, 1.184, 6.632], [5.682, 8.222, 3.823]], "N": [[0.76, 5.382, 7.744], [10.843, 7.993, 1.174], [4.97, 8.79, 1.111], [9.709, 6.699, 5.574], [0.934, 7.995, 10.095], [3.938, 6.422, 5.766], [1.198, 6.761, 5.379], [2.04, 1.172, 0.762], [2.388, 7.365, 1.119], [4.005, 2.795, 3.726], [8.08, 7.966, 7.794], [2.395, 7.728, 7.713], [5.596, 4.917, 4.194], [6.554, 8.583, 10.094], [5.254, 7.95, 7.647], [8.0, 8.543, 1.064], [9.486, 8.677, 10.085], [2.93, 5.482, 3.307], [8.314, 7.741, 3.579], [10.93, 7.858, 7.721], [10.311, 5.971, 9.774], [6.874, 6.611, 5.809], [9.159, 5.915, 1.748], [3.778, 8.076, 10.044], [9.156, 9.297, 5.8], [0.561, 5.444, 1.709]], "O": [[6.659, 1.539, 10.707], [5.879, 4.009, 10.965], [4.659, 2.006, 0.968], [4.61, 6.161, 0.369], [3.694, 4.497, 9.594], [8.883, 4.045, 11.131], [5.682, 6.132, 9.407]], "Si": [[0.108, 2.55, 9.425], [8.512, 3.406, 5.157], [1.056, 8.26, 0.458], [3.898, 3.226, 8.504], [2.733, 6.643, 4.558], [6.061, 2.607, 0.427], [9.884, 1.027, 10.275], [11.065, 7.114, 4.466], [8.76, 5.242, 10.006], [1.961, 10.908, 9.112], [10.297, 0.897, 6.34], [10.7, 6.552, 2.178], [4.91, 5.167, 10.437], [9.015, 9.256, 4.036], [5.464, 5.599, 5.747], [10.153, 11.297, 1.004], [6.523, 9.162, 0.382], [8.207, 6.458, 4.715], [11.32, 9.364, 3.841], [9.156, 4.202, 1.403], [10.038, 1.933, 4.287], [5.311, 7.724, 9.312], [1.44, 2.603, 0.002], [7.896, 3.736, 8.437], [7.36, 2.821, 2.265], [2.312, 2.832, 6.782], [7.232, 4.653, 3.663], [5.132, 11.252, 7.957], [4.285, 4.401, 3.235], [8.011, 8.97, 9.212], [9.571, 9.012, 0.479], [3.911, 7.643, 0.376], [0.698, 2.394, 3.346], [3.692, 0.778, 0.43], [3.803, 7.817, 6.76], [9.514, 7.944, 6.778], [7.939, 7.126, 2.035], [6.019, 9.306, 4.788], [9.895, 2.919, 7.481], [5.529, 1.931, 3.828], [2.22, 5.748, 1.747], [0.989, 6.944, 7.107], [8.45, 10.85, 6.207], [2.324, 8.552, 9.205], [2.624, 11.295, 4.894], [8.751, 0.973, 2.605], [0.137, 3.759, 1.593], [0.551, 10.621, 5.686], [10.707, 7.638, 9.431], [0.402, 4.111, 6.631], [5.003, 11.054, 3.771], [0.328, 4.944, 9.365], [4.157, 10.206, 1.793], [7.803, 1.648, 9.51], [6.595, 2.324, 5.85], [2.093, 10.058, 2.968], [7.521, 10.981, 4.03], [7.425, 11.026, 8.286], [3.792, 1.01, 9.462], [2.641, 2.225, 4.583], [6.691, 8.034, 6.73], [5.829, 3.884, 7.324], [0.972, 0.506, 1.962], [1.024, 1.152, 7.711]]}}, "structure_relaxed_by_dft": {"cubic_cell_side_angstrom": 11.333, "positions_angstrom": {"H": [[3.252, 10.89, 6.169], [4.9, 0.749, 6.736], [7.862, 6.376, 10.586], [10.214, 11.292, 9.253], [9.006, 4.38, 6.163], [6.576, 6.494, 1.852], [4.833, 4.385, 1.879], [2.943, 7.939, 3.901], [0.137, 4.525, 5.231], [2.797, 3.337, 11.047], [1.047, 11.071, 10.304], [3.708, 8.98, 5.825], [6.677, 10.636, 0.5], [2.849, 4.715, 0.94], [4.31, 10.055, 7.676], [1.424, 9.671, 0.632], [1.379, 5.296, 10.331], [1.016, 9.577, 6.607], [7.074, 1.157, 6.652], [5.77, 8.242, 3.757]], "N": [[0.782, 5.412, 7.774], [10.828, 7.955, 1.168], [4.991, 8.775, 1.133], [9.708, 6.651, 5.586], [0.932, 8.018, 10.103], [3.949, 6.44, 5.797], [1.206, 6.746, 5.394], [2.086, 1.183, 0.795], [2.4, 7.371, 1.131], [3.966, 2.764, 3.698], [8.087, 8.017, 7.771], [2.406, 7.761, 7.732], [5.601, 4.884, 4.228], [6.559, 8.633, 10.096], [5.267, 7.992, 7.65], [8.007, 8.509, 1.074], [9.481, 8.714, 10.084], [2.958, 5.475, 3.32], [8.353, 7.693, 3.559], [10.939, 7.881, 7.719], [10.278, 6.017, 9.756], [6.861, 6.619, 5.825], [9.154, 5.844, 1.745], [3.776, 8.136, 10.06], [9.209, 9.276, 5.753], [0.588, 5.451, 1.699]], "O": [[6.675, 1.554, 10.707], [5.848, 4.005, 10.971], [4.693, 1.972, 0.995], [4.588, 6.163, 0.345], [3.691, 4.503, 9.556], [8.923, 4.06, 11.06], [5.671, 6.169, 9.417]], "Si": [[0.176, 2.586, 9.524], [8.494, 3.241, 5.096], [1.054, 8.246, 0.476], [3.875, 3.202, 8.498], [2.752, 6.631, 4.575], [6.085, 2.612, 0.455], [9.901, 1.068, 10.214], [11.062, 7.016, 4.467], [8.716, 5.319, 10.02], [1.936, 10.969, 9.108], [10.443, 0.869, 6.341], [10.682, 6.506, 2.176], [4.904, 5.169, 10.419], [9.038, 9.237, 3.988], [5.458, 5.584, 5.776], [10.155, 11.292, 0.952], [6.539, 9.164, 0.407], [8.196, 6.448, 4.73], [0.005, 9.217, 3.735], [9.209, 4.127, 1.34], [10.054, 1.803, 4.268], [5.312, 7.767, 9.318], [1.555, 2.642, 0.016], [7.815, 3.832, 8.495], [7.438, 2.844, 2.261], [2.249, 2.823, 6.801], [7.251, 4.632, 3.72], [5.134, 11.242, 7.949], [4.305, 4.371, 3.237], [8.013, 9.023, 9.194], [9.566, 9.004, 0.488], [3.917, 7.653, 0.381], [0.671, 2.414, 3.334], [3.724, 0.748, 0.451], [3.809, 7.855, 6.768], [9.53, 7.937, 6.763], [7.925, 7.058, 2.023], [6.023, 9.336, 4.736], [9.613, 3.181, 7.185], [5.489, 1.836, 3.791], [2.25, 5.752, 1.757], [1.007, 6.968, 7.12], [8.567, 10.873, 6.189], [2.316, 8.614, 9.215], [2.578, 11.323, 4.923], [8.73, 0.916, 2.554], [0.185, 3.759, 1.561], [0.496, 10.478, 5.551], [10.702, 7.677, 9.429], [0.363, 4.154, 6.658], [4.755, 11.003, 3.864], [0.294, 4.972, 9.379], [4.115, 10.159, 1.803], [7.801, 1.699, 9.5], [6.539, 2.259, 5.822], [2.057, 10.036, 2.955], [7.554, 10.976, 4.056], [7.441, 11.08, 8.234], [3.821, 0.98, 9.48], [2.596, 2.249, 4.589], [6.693, 8.069, 6.708], [5.806, 3.853, 7.316], [0.967, 0.526, 1.95], [0.912, 1.224, 7.759]]}}, "run_times": ["melt and quenches on learned NEPs in LAMMPS, and an anneal on PET-MAD-S 1.6, 6 runs (111 to 117 atoms): 4,384 to 7,324 s each on 4 vCPUs (AMD EPYC).", "r²SCAN+rVV10 relaxation in VASP, 6 runs (111 to 117 atoms): 231 to 1,169 s each on 16 vCPUs (AMD EPYC, Intel Xeon).", "r²SCAN response to a field in VASP, 3 runs (113 to 117 atoms): 1,859 to 2,714 s each on 16 vCPUs (AMD EPYC).", "r²SCAN+rVV10 force constants in VASP, 3 runs (113 to 117 atoms): 490 to 625 s each on 16 vCPUs (AMD EPYC, Intel Xeon).", "r²SCAN+rVV10 elastic constants in VASP, 6 runs (111 to 117 atoms): 604 to 1,529 s each on 16 vCPUs (AMD EPYC, Intel Xeon).", "HSE06 levels in VASP, 4 runs (113 to 117 atoms): 100 to 170 s each on 16 vCPUs (AMD EPYC, Intel Xeon).", "r²SCAN optical spectrum in VASP, 4 runs (113 to 117 atoms): 345 to 509 s each on 16 vCPUs (AMD EPYC, Intel Xeon).", "r²SCAN response to a field in VASP, with no result: 64 s on 16 vCPUs (AMD EPYC)."]}